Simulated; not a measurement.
{"formula": "CsPbMoF6", "space_group": "Imma", "property": "refractive index and optical absorption", "method": {"name": "r²SCAN+U by independent particles, moved to HSE06's gap, without excitons, local fields, phonons or spin–orbit coupling", "program": "dft", "known_error": "We have no test on magnets, and in our tests on 54 other crystals with direct gaps over 1.2 eV, it missed the refractive index measured below the gap by 3% on average."}, "notes": ["In a magnet one shift for all transitions is crude, and those within an ion's own shell, which colour many such crystals, are missing. With Pb, spin–orbit coupling could lower the edge by anything from almost nothing to about 1.2 eV, and no value from this spectrum is corrected for that. If p, d or f levels of Pb form a band edge, spin–orbit coupling mixes them, which can brighten a weak or forbidden transition, though not one that parity forbids, and can shrink the spread between polarisations.", "Spin–orbit coupling, which is left out, may change the gap and this spectrum.", "The onsets share the error of HSE06's gap. In our one test on a magnet of a 4d or 5d metal HSE06's gap was about 2 eV wider than the measured one, and in 44 magnetic insulators of 3d metals it missed by 0.7 eV on average.", "Coordinates of k are in the reciprocal axes of the conventional cell.", "The remaining notes are on the crystal's structure and ground state.", "The gap in r²SCAN+U may be too narrow, but a U on Mo or W can also open a gap in a crystal that is really a metal.", "r²SCAN+U can choose the wrong magnetic order, or give one to a crystal that really has none."], "caution": "The crystal's structure or ground state is in some doubt; see the notes after the results.", "structure": {"cell": {"a": 7.768, "b": 8.198, "c": 10.881}, "sites": [["Cs", "4e", 0, 0.25, 0.5991], ["Pb", "4a", 0, 0, 0], ["Mo", "4c", 0.25, 0.25, 0.25], ["F", "4e", 0, 0.25, 0.1821], ["F", "4e", 0, 0.25, 0.8852], ["F", "16j", 0.2232, 0.074, 0.3823]], "relaxed_in": "r²SCAN+U (U = 2.7 eV on Mo)", "starting_structure": "a calculated one from the Alexandria database"}, "values": {"refractive_index_at_long_wavelengths": 1.65, "electronic_permittivity": 2.71, "refractive_index_at_589_nm": 1.67, "refractive_index_at_589_nm_by_polarisation": {"along a": 1.66, "along b": 1.69, "along c": 1.68}, "birefringence_at_long_wavelengths": 0.03, "birefringence_at_589_nm": 0.035, "abbe_number": 34, "onset_of_direct_absorption_at_1_per_μm_eV": 4.24, "onset_above_band_gap_eV": 1.02, "onset_of_direct_absorption_at_10_per_μm_eV": 5.53, "direct_absorption_at_589_nm_per_μm": 0, "efficiency_of_an_ideal_solar_cell_0.5_μm_thick_by_direct_absorption_percent": 0.2}, "ground_state": {"method": "r²SCAN+U", "program": "dft", "energy_above_hull_meV_per_atom": 19, "magnetic_order": "ferromagnetic", "kind_of_order_is_decided_in_this_method": false}, "notes_on_the_results": {"notes": ["Every transition is moved up by 0.03 eV, which makes the least direct gap 3.36 eV, as in HSE06. The band gap in HSE06 is 3.22 eV, and without a phonon or the flip of a spin nothing is absorbed between the two.", "The transition across r²SCAN+U's least direct gap, at the zone-boundary point k = (0, 0, 1), is forbidden or nearly so: its Kane energy 2|p|²/m is under 0.01 eV. The first transition at that point whose mean Kane energy is 1 eV or more lies 2.08 eV higher.", "Direct absorption that is under 1 per μm, but can still matter in a thick piece, begins at the least direct gap of 3.36 eV.", "Some polarisation reaches 1 per μm at 4.06 eV, and at 4.38 eV all of them do, a spread of 0.32 eV. By axis, it is first reached at 4.38 eV along a, 4.26 eV along b and 4.06 eV along c.", "Up to 10 eV, the mean ε₂, smoothed by 0.1 eV, has peaks of 1.7 at 6.5 eV and 3.3 at 8.6 eV.", "The remaining notes are on the crystal's structure and ground state.", "The magnetic order is undecided, since the lowest states are too close to rank with confidence.", "The gap depends on the order: in r²SCAN+U and on the same k-points, another state, with opposed spins and no net moment, has a gap that is 0.14 eV wider."]}, "run_times": {"this_property": ["HSE06 single point with band energies (18 atoms, 16 k-points, bands at 3 k-points, spin-polarised): 64 s on 16 vCPUs (Intel Xeon).", "PBEsol+U single point (18 atoms, 2×2×2 k-mesh, spin-polarised): 15 s on 4 vCPUs (Intel Xeon).", "HSE06 single point (18 atoms, 16 k-points, spin-polarised): 28 s on 16 vCPUs (Intel Xeon).", "r²SCAN+U single point with independent-particle optics (18 atoms, 128 k-points, 160 bands, k·p interpolation between the k-points, spin-polarised): 87 s on 16 vCPUs (Intel Xeon).", "r²SCAN+U single point with independent-particle optics (18 atoms, 128 k-points, 1 k-point for the optics, 43 empty bands, spin-polarised): 52 s on 16 vCPUs (Intel Xeon).", "Together these used 63 vCPU-minutes."]}}